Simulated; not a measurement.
{"formula": "LiYbFeF6", "space_group": "P-1", "property": "electric field gradients and quadrupole couplings", "method": {"name": "r²SCAN+U (U = 2.5 eV on Fe)", "program": "dft", "known_error": "In our tests on 74 crystals, none a known magnet or with a U, 83 quadrupole couplings lay typically 10% from the measured ones, but small ones can be far off, and in four salts with nearly degenerate d orbitals Fe's Mössbauer splittings were mostly 1.6 to 3 times too large."}, "notes": ["The gradients are for atoms at rest. Vzz is the tensor's principal value of largest size. A coupling is the size of eQVzz/h, for the isotope's tabulated quadrupole moment Q (Stone, IAEA, INDC(NDS)-0833, 2021). A site's number counts its element's sites in the structure's order.", "Spin–orbit coupling is left out, which can move the gradients at and beside Yb. In our tests it moved some heavy elements' by next to nothing, and Bi's in Bi₂Se₃ by over half.", "The gradients are those of the magnetic state, whose order, uneven filling of the orbitals or slight distortion can give a site a gradient or an asymmetry that the structure's symmetry forbids. Where it makes a site's atoms differ, the largest is given. An NQR line leaves out the hyperfine field of that order, which would split it.", "The remaining notes are on the crystal's structure and ground state.", "The crystal's structure is within 0.1 Å of space group P-31c.", "r²SCAN binds trivalent Yb too weakly, by about 0.6 eV for each Yb atom beyond its usual error, and divalent YbCl₂ by 0.4, in our tests against measurement. It also puts Yb's filled 4f levels too high, which narrows the gap of a compound of divalent Yb or closes it.", "Beside the open 4f shell of trivalent Ce, Eu or Yb, the gap in r²SCAN+U usually opens at the 4f levels, and was 4 to 8 times too narrow in our tests on five oxides.", "r²SCAN+U can choose the wrong magnetic order, or give one to a crystal that really has none.", "With a U, an order of the d orbitals can distort a crystal far more than it really does."], "caution": "Some of these results are doubtful; see the notes after them.", "values": {"sites": {"Li": {"Vzz_1e21_V_per_m2": -0.048, "asymmetry": 0.26, "Vzz_axis": "at 58° to its shortest bond (to F)", "isotope": "7Li", "quadrupole_coupling_size_MHz": 0.047, "highest_NQR_line_MHz": 0.024}, "Yb1": {"Vzz_1e21_V_per_m2": null}, "Yb2": {"Vzz_1e21_V_per_m2": null}, "Fe": {"Vzz_1e21_V_per_m2": 15.5, "asymmetry": 0.13}, "F1": {"Vzz_1e21_V_per_m2": 4.59, "asymmetry": 0.74}, "F2": {"Vzz_1e21_V_per_m2": 4.98, "asymmetry": 0.71}, "F3": {"Vzz_1e21_V_per_m2": 4.67, "asymmetry": 0.64}, "F4": {"Vzz_1e21_V_per_m2": 4.66, "asymmetry": 0.76}, "F5": {"Vzz_1e21_V_per_m2": 4.99, "asymmetry": 0.73}, "F6": {"Vzz_1e21_V_per_m2": 4.8, "asymmetry": 0.61}}}, "structure": {"cell": {"a": 5.11, "b": 5.141, "c": 9.705, "alpha": 89.83, "beta": 89.95, "gamma": 60.33}, "sites": [["Li", "2i", 0.3353, 0.3293, 0.2502], ["Yb", "1a", 0, 0, 0], ["Yb", "1b", 0, 0, 0.5], ["Fe", "2i", 0.3344, 0.3324, 0.7504], ["F", "2i", 0.0023, 0.3422, 0.3665], ["F", "2i", 0.0035, 0.345, 0.8654], ["F", "2i", 0.3397, 0.0074, 0.134], ["F", "2i", 0.3437, 0.6584, 0.8664], ["F", "2i", 0.3455, 0.6584, 0.3647], ["F", "2i", 0.348, 0.9945, 0.6338]], "relaxed_in": "r²SCAN+U (U = 2.5 eV on Fe)", "starting_structure": "a guess, made by putting other elements into another crystal's structure, and relaxing or resizing it with learned potentials"}, "ground_state": {"method": "r²SCAN+U", "program": "dft", "energy_above_hull_meV_per_atom": 37, "magnetic_order": "antiferromagnetic", "kind_of_order_is_decided_in_this_method": false}, "notes_on_the_results": {"notes": ["In 10²¹ V/m², Vzz comes out as −3.14 (asymmetry 0.80) at Yb1 and −3.41 (asymmetry 0.40) at Yb2. That isn't given as a value, since the f shell may be partly filled, and this calculation can't be relied on for which of its orbitals are filled.", "Where the asymmetry is near 1, Vzz's sign and axis say little.", "The remaining notes are on the crystal's structure and ground state.", "The crystal's relaxation began in space group P-31c with 18 atoms in the primitive cell, and didn't keep that symmetry.", "One structure of this formula that might lie lower, LiYbFeF₆ (structure by analogy, a second form in space group P-31c, with 18 atoms in its primitive cell), went uncalculated, so the energy above the hull may be too low.", "The magnetic order is undecided, since the lowest states are too close to rank with confidence.", "The electrons with a U may settle in several states, and this is the lowest that a search found in this cell."]}, "run_times": {"this_property": ["r²SCAN+U single point with electric field gradients, with its SCF unconverged, 4 runs (36 atoms, spin-polarised): from 6.7 min (128 k-points) to 35 min (224 k-points) on 16 vCPUs (Intel Xeon), summing to 71 min.", "r²SCAN+U single point with electric field gradients, 2 runs (36 atoms, spin-polarised): 43 min (128 k-points) and 85 min (224 k-points) on 32 vCPUs (Intel Xeon).", "Together these used 87 vCPU-hours."]}}